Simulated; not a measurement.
{"step": "MoOCl4* → MoOCl3* + Cl*", "face": "Mo(111)", "about": "Part of a network of reactions for the thermal atomic layer deposition of Mo on itself. The slab was cut from the crystal at rev-vdW-DF2's lattice (a = 3.149 Å), and is 9.7 Å thick, with its lowest 50% of atoms held. In rev-vdW-DF2 its surface energy is 8% above that of the lowest face that was tried, (110). In rev-vdW-DF2's tests of this slab with Cl, CO and an adatom, a finer k-mesh than the energies' moved an energy of adsorption by up to 0.03 eV (1.5%), a wider cell (where the site was the same) by 0.010 eV (0.6%), and more held layers by 0.06 eV (3.7%), where the percentages are of those energies' mean size.", "method": "Plane-wave PAW DFT in our DFT code. rev-vdW-DF2 made the structures and vibrations, from starts that learned potentials proposed, and r²SCAN+rVV10, optB88-vdW and RPBE are single points on those structures. optB88-vdW is close kin to rev-vdW-DF2, so their agreement shows little, and RPBE has no dispersion, so it binds large fragments too weakly. A star marks what is adsorbed. Each fragment is alone in its cell on a clean face, where a film that grows is crowded and rough. Energies are electronic, with no zero-point energy unless they say so. The slab is Mo84, with its lowest 42 atoms held, in a cell of 1.20 nm² by 27.5 Å, with a dipole correction. Its k-mesh is 2×2 shifted for structures and 3×3 shifted for energies, which are extrapolated from a Gaussian smearing of 0.2 eV. Each energy had a search for lower electronic states. rev-vdW-DF2's also tested for a magnet, and the other methods have spin only where it found one. Wavenumbers are with the slab held still, so by the reduced mass the stretch of a bond to one of its atoms is too low, by up to about half where that atom is much the lighter. Reactants and products are each at their lowest found, and apart, from runs that aren't among those timed here. For a metal complex that any cycle doses, a whole silane, H2, O2, O3 and N2O, that is only among the forms in which it lands from the gas. Free molecules and solids were relaxed in rev-vdW-DF2 too, in cells and meshes of their own, and each method has one cutoff for them and the slab. Atoms count as bonded within 1.22 times the sum of their covalent radii plus 0.1 Å, and hollows of different stacking aren't told apart.", "search": "The learned potential PET-MAD began 18 scans and 40 guesses with the bonds half made, and refined the lowest, which it also tried at 24 other places. Another learned potential climbed from 32 copies of the lowest tops. DFT tried 1 of the lowest paths, and a lower one may exist. Moves between sites and conformers are taken to be faster than the step. One calculator jumped between all these structures, which is the likely cause of any warning on its trajectory's energy.", "known_errors": ["Against 15 barriers of small molecules on Ru, Rh, Ir and NiAl, derived from measurements (three are those of functionals that match molecular beams, one of them RPBE), the mean absolute error was 0.41 eV (46% of the mean size) in rev-vdW-DF2, 0.50 (55%) in r²SCAN+rVV10, 0.35 (39%) in optB88-vdW and 0.16 (18%) in RPBE. On average rev-vdW-DF2 put the 7 from the gas 0.56 eV (77%) too low, the 5 splittings on the surface 0.29 eV (31%) too low and the 3 recombinations 0.28 eV (22%) too high. In rev-vdW-DF2, 29 differences between them of over 0.2 eV (0.87 on average) were 58% off, and 86% had the right sign. So rev-vdW-DF2 missed our pass mark (0.2 eV and 25%, with differences under 50% off and 85% right in sign). RPBE met it. Trends between faces are barely tested. No measured case had a halogen, a precursor or a large ligand, or was on Mo or a silicide.", "In all 26 whole reactions that were checked against tabulated enthalpies (of metal halides, carbonyls and RuO₄), all four methods put the way from the gaseous precursor to the film too far uphill, by a mean 1.6 to 1.9 eV a molecule (47% to 57% of the mean size). Their spread doesn't show this error, and how it's shared among the steps is unknown.", "A random 162 steps were searched again on PET-MAD alone, about three times as hard and from another seed. In rev-vdW-DF2 its top was over 0.1 eV lower (about 14% of a typical barrier) in 24, and that much higher in 11. Only 10 of the lower ones were converged saddles that lead to the products, and those were at most 0.5 eV lower.", "As a test of the program alone, VASP made r²SCAN+rVV10 single points on the same structures for 1099 steps of smaller fragments without spin. Its barriers differed from our DFT code's by a mean 0.004 eV (0.6% of their mean size), and by at most 0.03."], "outcome": "On the lowest proposed path DFT found no saddle, and its start relaxed straight to the products. The top is no stationary point: DFT relaxed it with its reacting coordinates held where PET-MAD's path was highest, and with springs on any other bond within the adsorbate that was about to part.", "top_above_the_free_molecule_eV": {"rev-vdW-DF2": -6.67, "r²SCAN+rVV10": -7.39, "optB88-vdW": -6.57, "RPBE": -4.68, "range": "2.71 eV, 43% of their mean size (0.82 eV without RPBE)", "signs": "agree"}, "in_rev-vdW-DF2": {"apart": {"Cl*": "Cl to 3 Mo"}, "along_the_path": {"top": {"eV_against_the_top_on_the_structures_mesh": 0.0, "parting_Mo1–Cl5_Å": 2.62, "bonded": "Mo to 6 Mo; Cl to 2 Mo (×2); Cl to 3 Mo; O to 1 Mo"}, "after": {"eV_against_the_top_on_the_structures_mesh": -1.82, "parting_Mo1–Cl5_Å": 3.59, "bonded": "Mo to 7 Mo; Cl to 3 Mo (×2); Cl to 2 Mo; Cl to 1 Mo; O to 1 Mo"}}, "at_the_top": {"bonds_to_the_slab_Å": {"Mo1–Mo(s)": [2.76, 2.96, 3.04, 3.04, 3.17, 3.17], "Cl2–Mo(s)": [2.49, 2.53], "Cl3–Mo(s)": [2.49, 2.53], "Cl5–Mo(s)": [2.45, 2.89, 2.95], "O6–Mo(s)": [1.83]}, "own_bonds_Å": {"Mo1–Cl2": 2.52, "Mo1–Cl3": 2.53, "Mo1–Cl4": 2.39, "Mo1–Cl5": 2.62, "Mo1–O6": 1.99}, "bader_charge_e": -2.01, "bader_charges_e": {"Mo1": 1.14, "Cl2": -0.56, "Cl3": -0.56, "Cl4": -0.52, "Cl5": -0.59, "O6": -0.93}, "work_function_eV": {"clean": 4.27, "with_it": 5.22}, "d_band_centre_of_the_bonded_atoms_when_clean_eV": -0.17, "largest_move_of_a_slab_atom_Å": 0.23, "wavenumbers_cm-1": "88i 47 76 110 134 140 160 166 190 199 211 234 249 268 271 311 453 675", "structure_Å": "Mo1 0.00 0.00 1.43; Cl2 1.74 -1.80 1.77; Cl3 -2.04 1.46 1.76; Cl4 0.22 0.26 3.80; Cl5 1.73 1.95 1.73; O6 -1.26 -1.46 1.92; Mo(s) 0.15 0.17 -1.52; Mo(s) -2.34 0.65 -0.62; Mo(s) 0.98 -2.22 -0.62; Mo(s) -0.62 2.66 0.10; Mo(s) 2.73 -0.22 0.11; Mo(s) -1.61 -1.86 0.17; Mo(s) 1.89 2.17 -0.70"}}, "notes": ["MoOCl4* has no energy, as it relaxed to MoOCl* + 3 Cl*.", "MoOCl3* has no energy, as it relaxed to MoOCl* + 2 Cl*.", "Past the top further bonds part, to give MoOCl* + 3 Cl*, so the path doesn't end at the equation's products, and any backward rate follows only from detailed balance."], "doubts": ["Some of these results are doubtful; see the notes after them."], "notes_on_the_results": {"doubts": ["On PET-MAD the molecule broke as it landed in 105 of 112 tries, so it probably also has a faster way to split than this one."]}, "run_times": ["a search for a fragment's poses with the learned potential PET-MAD (90 atoms): 1,105 s on 16 vCPUs (AMD EPYC).", "a search for a step's saddles with the learned potential PET-MAD (90 atoms): 986 s on 16 vCPUs (AMD EPYC).", "rev-vdW-DF2 search for a saddle and its ends in our DFT code, with the learned potential PET-MAD choosing the steps, 2 runs (90 atoms): 344 to 1,520 s each on 16 vCPUs (AMD EPYC, Intel Xeon).", "rev-vdW-DF2 relaxation of a slab in our DFT code (84 atoms): 71 s on 16 vCPUs (Intel Xeon).", "rev-vdW-DF2 single point on a slab in our DFT code, with a search for lower electronic states, 3 runs (84 to 90 atoms): 73 to 825 s each on 16 vCPUs (AMD EPYC, Intel Xeon).", "r²SCAN+rVV10 single point on a slab in our DFT code, with a search for lower electronic states, 2 runs (84 to 90 atoms): 220 to 341 s each on 16 vCPUs (AMD EPYC).", "optB88-vdW single point on a slab in our DFT code, with a search for lower electronic states, 2 runs (84 to 90 atoms): 70 to 171 s each on 16 vCPUs (AMD EPYC, Intel Xeon).", "RPBE single point on a slab in our DFT code, with a search for lower electronic states, 2 runs (84 to 90 atoms): 80 to 154 s each on 16 vCPUs (AMD EPYC, Intel Xeon).", "searches for saddles and their ends with a learned potential, and not DFT (90 atoms): 35 s on one shared H100.", "rev-vdW-DF2 force constants of an adsorbate by finite differences in our DFT code (90 atoms): 1,209 s on 16 vCPUs (Intel Xeon)."]}